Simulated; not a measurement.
{"formula": "Ba5InGa2", "space_group": "I4/mcm", "property": "magnetic ground state among collinear orders", "method": {"name": "r²SCAN", "program": "dft", "known_error": "On metals with no moment on V to Ni or in an f shell in our tests, it told rightly whether a magnet has a net moment or is an antiferromagnet in 4 of 7, gave moments to 7 of 18 that have no magnetic order, and made weak magnets' moments several times too large. Its competing phases and elements may have used any of our builds. Put on one zero, their energies agreed within 0.13 meV per atom in nine of ten, but about one magnetic run in fifty ended in another state."}, "notes": ["The moments are spins alone, and a site's is that within a sphere whose radius is about 0.4 of its atom's shortest bond.", "A label such as Ba1 counts that element's sites, in the structure's order.", "The polarisation is averaged over about 0.1 eV."], "caution": "Some of these results are doubtful; see the notes after them.", "values": {"magnetic_order": "ferromagnetic", "kind_of_order_is_decided_in_this_method": true, "net_moment_μB_per_formula_unit": 0.68, "magnetisation_T": 0.023, "site_moments_μB": {"Ba1": 0.06, "Ba2": 0.04, "In": -0.27, "Ga": 0.03}, "spin_polarisation_at_fermi_level_percent": 74, "list_of_orders": [{"order": "parallel spins", "energy_meV_per_magnetic_atom": 0}, {"order": "spins opposed in all of the In–In pairs at 8.72 Å (0.2 μB on In)", "energy_meV_per_magnetic_atom": 45}, {"order": "no moments", "energy_meV_per_magnetic_atom": 50}]}, "structure": {"cell": {"a": 8.832, "c": 17.444}, "sites": [["Ba", "4c", 0, 0, 0], ["Ba", "16l", 0.1823, 0.6823, 0.1405], ["In", "4a", 0, 0, 0.25], ["Ga", "8h", 0.4008, 0.9008, 0]], "relaxed_in": "r²SCAN", "starting_structure": "a calculated one from the Alexandria database"}, "ground_state": {"method": "r²SCAN", "program": "dft", "energy_above_hull_meV_per_atom": 16}, "notes_on_the_results": {"notes": ["By their coarse meshes of k-points, the list's energies can be several meV off.", "DFT often gives a metal weak moments that the real one lacks, so this one's may not be real.", "This is the lowest state found from nine collinear starts. The list's distances and energies, per In, are from rougher runs with fewer k-points, on the structure relaxed from parallel spins. With the two compared states relaxed and with the full k-points, the best other state lies 27 meV per In higher."]}}